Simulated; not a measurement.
{"formula": "Pr4NS3Cl3", "space_group": "P6_3mc", "property": "infrared spectrum", "method": {"name": "r²SCAN, from the harmonic vibrations at Γ and the Born charges", "program": "our DFT code", "known_error": "In our tests of r²SCAN on 200 measured infrared and Raman lines of 41 crystals, half of the frequencies were within 1.6% and nine in ten within 7%, soft ones worst, but no intensity was compared with a measurement; none of those tests used our PAW files with 4f in the core."}, "notes": ["By symmetry, the optical modes are 11E2, seen in Raman spectra alone; 7A1 + 10E1, seen in both Raman and infrared spectra; and 3A2 + 8B1 + 3B2, seen in neither.", "Only a few kinds of bond are examined in naming a mode's motion, so it may also stretch others.", "The lines are at their harmonic, transverse frequencies. Stability away from Γ wasn't calculated. Intensities are areas, averaged over directions and for a mole of the formula as it's written. A relative one has the largest as 100, and is null where symmetry forbids the line. Brackets give the direction of the field that is absorbed. Only the main shares of the kinetic energy are given.", "The remaining notes are on the crystal's structure and ground state.", "Pr is calculated as trivalent, with its 4f electrons held in the core, so their moment and levels are left out. Its PAW file is pslibrary's, regenerated with an added f projector that was set by agreement with VASP.", "The gap in r²SCAN is usually too narrow, but the 4f levels that are left out, above all Pr's and Tb's, can really lie inside a wide gap, and make the real one narrower still."], "caution": "Some of these results are doubtful; see the notes after them.", "structure": {"cell": {"a": 9.407, "c": 6.938}, "sites": [["Pr", "2b", "1/3", "2/3", 0], ["Pr", "6c", 0.2014, 0.7986, 0.4639], ["N", "2b", "1/3", "2/3", 0.3438], ["S", "6c", 0.4682, 0.5318, 0.743], ["Cl", "6c", 0.1312, 0.8688, 0.0729]], "relaxed_in": "r²SCAN", "starting_structure": "a measured one from the Crystallography Open Database"}, "values": {"infrared_active_lines": 17, "strongest_line_cm-1": 505, "its_intensity_km_per_mol": 1659, "total_intensity_km_per_mol": 6708, "highest_polar_longitudinal_frequency_cm-1": 541, "lines": [{"frequency_cm-1": 34, "symmetry": "E2", "relative_intensity": null, "raman_active": true, "kinetic_energy": "Pr 83%, S 16%"}, {"frequency_cm-1": 60, "symmetry": "A2", "relative_intensity": null, "raman_active": false, "kinetic_energy": "Pr 92%", "motion": "turns Pr₄N groups"}, {"frequency_cm-1": 69, "symmetry": "B1", "relative_intensity": null, "raman_active": false, "kinetic_energy": "Pr 91%", "motion": "shifts Pr₄N groups"}, {"frequency_cm-1": 71, "symmetry": "E1 (⊥ c)", "relative_intensity": 3, "raman_active": true, "kinetic_energy": "Pr 59%, Cl 35%", "motion": "stretches Pr–Cl"}, {"frequency_cm-1": 76, "symmetry": "B2", "relative_intensity": null, "raman_active": false, "kinetic_energy": "Pr 95%", "motion": "turns Pr₄N groups"}, {"frequency_cm-1": 81, "symmetry": "E2", "relative_intensity": null, "raman_active": true, "kinetic_energy": "Pr 82%", "motion": "shifts Pr₄N groups"}, {"frequency_cm-1": 86, "symmetry": "E1 (⊥ c)", "relative_intensity": 3, "raman_active": true, "kinetic_energy": "Pr 55%, Cl 44%"}, {"frequency_cm-1": 88, "symmetry": "E2", "relative_intensity": null, "raman_active": true, "kinetic_energy": "Pr 81%, Cl 17%"}, {"frequency_cm-1": 91, "symmetry": "E2", "relative_intensity": null, "raman_active": true, "kinetic_energy": "Cl 85%", "motion": "stretches Pr–Cl"}, {"frequency_cm-1": 101, "symmetry": "E1 (⊥ c)", "relative_intensity": 3, "raman_active": true, "kinetic_energy": "Pr 75%, Cl 22%", "motion": "bends Pr₄N groups"}, {"frequency_cm-1": 110, "symmetry": "B1", "relative_intensity": null, "raman_active": false, "kinetic_energy": "Cl 96%", "motion": "stretches Pr–Cl"}, {"frequency_cm-1": 112, "symmetry": "A1 (∥ c)", "relative_intensity": 13, "raman_active": true, "kinetic_energy": "Cl 90%", "motion": "stretches Pr–Cl"}, {"frequency_cm-1": 128, "symmetry": "E2", "relative_intensity": null, "raman_active": true, "kinetic_energy": "Pr 69%, S 17%", "motion": "bends Pr₄N groups"}, {"frequency_cm-1": 131, "symmetry": "E1 (⊥ c)", "relative_intensity": 5, "raman_active": true, "kinetic_energy": "Pr 94%", "motion": "bends Pr₄N groups"}, {"frequency_cm-1": 139, "symmetry": "B2", "relative_intensity": null, "raman_active": false, "kinetic_energy": "S 64%, Cl 36%", "motion": "stretches Pr–S and Pr–Cl"}, {"frequency_cm-1": 143, "symmetry": "A1 (∥ c)", "relative_intensity": 0, "raman_active": true, "kinetic_energy": "Pr 86%", "motion": "bends Pr₄N groups"}, {"frequency_cm-1": 159, "symmetry": "B1", "relative_intensity": null, "raman_active": false, "kinetic_energy": "Pr 68%, Cl 28%", "motion": "bends Pr₄N groups"}, {"frequency_cm-1": 161, "symmetry": "E2", "relative_intensity": null, "raman_active": true, "kinetic_energy": "Cl 57%, Pr 24%, S 19%", "motion": "stretches Pr–Cl"}, {"frequency_cm-1": 164, "symmetry": "E1 (⊥ c)", "relative_intensity": 1, "raman_active": true, "kinetic_energy": "Cl 83%, Pr 15%", "motion": "stretches Pr–Cl"}, {"frequency_cm-1": 167, "symmetry": "A2", "relative_intensity": null, "raman_active": false, "kinetic_energy": "S 63%, Cl 37%", "motion": "stretches Pr–S and Pr–Cl"}, {"frequency_cm-1": 170, "symmetry": "A1 (∥ c)", "relative_intensity": 19, "raman_active": true, "kinetic_energy": "Cl 70%, Pr 27%", "motion": "stretches Pr–Cl"}, {"frequency_cm-1": 178, "symmetry": "B1", "relative_intensity": null, "raman_active": false, "kinetic_energy": "Cl 63%, Pr 33%", "motion": "stretches Pr–Cl"}, {"frequency_cm-1": 188, "symmetry": "E1 (⊥ c)", "relative_intensity": 98, "raman_active": true, "kinetic_energy": "Cl 51%, S 31%, Pr 18%", "motion": "stretches Pr–Cl"}, {"frequency_cm-1": 191, "symmetry": "B1", "relative_intensity": null, "raman_active": false, "kinetic_energy": "Pr 88%", "motion": "stretches Pr–N symmetrically"}, {"frequency_cm-1": 191, "symmetry": "E2", "relative_intensity": null, "raman_active": true, "kinetic_energy": "S 66%, Cl 20%", "motion": "stretches Pr–S"}, {"frequency_cm-1": 195, "symmetry": "A1 (∥ c)", "relative_intensity": 60, "raman_active": true, "kinetic_energy": "S 83%", "motion": "stretches Pr–S"}, {"frequency_cm-1": 204, "symmetry": "E2", "relative_intensity": null, "raman_active": true, "kinetic_energy": "S 47%, Cl 43%", "motion": "stretches Pr–S and Pr–Cl"}, {"frequency_cm-1": 210, "symmetry": "A1 (∥ c)", "relative_intensity": 3, "raman_active": true, "kinetic_energy": "Pr 89%", "motion": "stretches Pr–N symmetrically"}, {"frequency_cm-1": 215, "symmetry": "E1 (⊥ c)", "relative_intensity": 27, "raman_active": true, "kinetic_energy": "S 75%, Cl 21%", "motion": "stretches Pr–S"}, {"frequency_cm-1": 219, "symmetry": "E2", "relative_intensity": null, "raman_active": true, "kinetic_energy": "S 57%, Cl 41%", "motion": "stretches Pr–S and Pr–Cl"}, {"frequency_cm-1": 226, "symmetry": "A2", "relative_intensity": null, "raman_active": false, "kinetic_energy": "Cl 58%, S 34%", "motion": "stretches Pr–Cl"}, {"frequency_cm-1": 234, "symmetry": "E1 (⊥ c)", "relative_intensity": 2, "raman_active": true, "kinetic_energy": "S 85%", "motion": "stretches Pr–S"}, {"frequency_cm-1": 234, "symmetry": "B2", "relative_intensity": null, "raman_active": false, "kinetic_energy": "Cl 60%, S 35%", "motion": "stretches Pr–Cl and Pr–S"}, {"frequency_cm-1": 245, "symmetry": "E2", "relative_intensity": null, "raman_active": true, "kinetic_energy": "S 67%, Pr 19%", "motion": "stretches Pr–S"}, {"frequency_cm-1": 247, "symmetry": "A1 (∥ c)", "relative_intensity": 1, "raman_active": true, "kinetic_energy": "S 96%", "motion": "stretches Pr–S"}, {"frequency_cm-1": 267, "symmetry": "E1 (⊥ c)", "relative_intensity": 0, "raman_active": true, "kinetic_energy": "S 82%", "motion": "stretches Pr–S"}, {"frequency_cm-1": 272, "symmetry": "B1", "relative_intensity": null, "raman_active": false, "kinetic_energy": "S 92%", "motion": "stretches Pr–S"}, {"frequency_cm-1": 278, "symmetry": "B1", "relative_intensity": null, "raman_active": false, "kinetic_energy": "S 79%", "motion": "stretches Pr–S"}, {"frequency_cm-1": 464, "symmetry": "B1", "relative_intensity": null, "raman_active": false, "kinetic_energy": "N 93%", "motion": "stretches Pr–N antisymmetrically"}, {"frequency_cm-1": 465, "symmetry": "A1 (∥ c)", "relative_intensity": 66, "raman_active": true, "kinetic_energy": "N 96%", "motion": "stretches Pr–N antisymmetrically"}, {"frequency_cm-1": 505, "symmetry": "E1 (⊥ c)", "relative_intensity": 100, "raman_active": true, "kinetic_energy": "N 93%", "motion": "stretches Pr–N antisymmetrically"}, {"frequency_cm-1": 511, "symmetry": "E2", "relative_intensity": null, "raman_active": true, "kinetic_energy": "N 95%", "motion": "stretches Pr–N antisymmetrically"}]}, "ground_state": {"method": "r²SCAN", "program": "our DFT code", "energy_above_hull_meV_per_atom": 0, "magnetic_order_without_4f_moments": "none"}, "notes_on_the_results": {"notes": ["The second strongest line, at 188 cm⁻¹, is 98% as strong as the strongest, so a small error could make them change places.", "The Born charges, as means over directions and each element's atoms, are 3.94 for Pr, −3.79 for N, −2.47 for S and −1.51 for Cl. A line's dipole needn't follow from the mean Born charges, since their principal values run from 3.31 to 5.43 for Pr, from −3.07 to −1.76 for S and from −2.11 to −0.97 for Cl."]}, "run_times": {"this_property": ["Our DFT code, r²SCAN DFPT Γ-point phonons, permittivity and Born charges with their ground state (22 atoms, 36 k-points, 6×6×6 k-mesh for the field's response in a reduced basis): 17 min on 16 vCPUs (Intel Xeon)."]}}